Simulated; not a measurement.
{"formula": "MnZr2Se4", "space_group": "C2/m", "property": "magnetic moments under pressure", "method": {"name": "r²SCAN, from cells of slightly less and more volume with the shape and atoms relaxed, at 0 K", "program": "dft", "known_error": "In our tests of r²SCAN on three strongly magnetic metals, the net moment's fall with pressure was within 12% of the measured one in two of them, but three times too small in YFe₂, and in 29 crystals whose d ln m/d ln V was 1 or more, another meta-GGA found no magnetic order in half, and typically differed by a factor of two in the rest."}, "notes": ["The remaining notes are on the crystal's structure and ground state.", "Without a U, r²SCAN can turn an insulating sulfide or selenide with moments into a metal, as r²SCAN did GaV₄S₈ in our tests, though most such metals had no gap in HSE06 either.", "r²SCAN can give a metal moments that are too large, or that the real one lacks, and can choose the wrong order."], "structure": {"cell": {"a": 14.277, "b": 3.759, "c": 6.527, "beta": 117}, "sites": [["Mn", "2a", 0, 0, 0], ["Zr", "4i", 0.2517, 0, 0.2373], ["Se", "4i", 0.1175, 0, 0.7833], ["Se", "4i", 0.3765, 0, 0.7083]], "relaxed_in": "r²SCAN", "starting_structure": "a calculated one from the Alexandria database"}, "values": {"log_moment_slope_with_log_volume": 0.71, "hydrostatic_bulk_modulus_GPa": 62.9}, "ground_state": {"method": "r²SCAN", "program": "dft", "energy_above_hull_meV_per_atom": 11, "magnetic_order": "antiferromagnetic"}, "notes_on_the_results": {"notes": ["With 2% less and more volume (steps of 0.02 in ln V), and the shape and atoms relaxed, in the same magnetic order, the pressure changes by +1.32 and −1.20 GPa, which is a bulk modulus of 62.9 GPa. Each 1% of volume changes a by 0.37%, b by 0.29% and c by 0.34%, and the angles too.", "The integral of the spin density's size, which is 0.74 μB per atom, changes by −1.38% when squeezed and by +1.48% when stretched, so d ln m/d ln V is 0.71."]}, "run_times": {"this_property": ["r²SCAN relaxation in a fixed cell, 7 runs (14 atoms, 400 k-points, spin-polarised): from 44 s (2 steps) to 1.7 min (4 steps) on 16 vCPUs (AMD EPYC), summing to 8.8 min."]}}